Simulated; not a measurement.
{"formula": "SrIr6In12", "space_group": "R-3m", "property": "orbital make-up of the electronic states", "method": {"name": "r²SCAN, with Löwdin's projections of the states", "program": "our DFT code", "known_error": "In our tests on 61 crystals, our DFT code and VASP agreed within 0.05 eV on a centre and 1 point on a share nine times in ten, but another choice of orbitals often changes a share by 10 to 60% of itself, and typically moves a centre by 0.1 eV, or by 0.3 for an early metal's d and 0.7 for a metal's p."}, "notes": ["Our DFT code projects the states on free atoms' orbitals, made orthogonal by Löwdin's method, and our own script averages over energy, so counts and shares are approximate.", "A shell's centre is the mean energy of the middle 80% of its filled states, over all its element's atoms, and its marks are the means around their 10% and 90% points. Its count includes its share of the bonds, so a formally empty shell has one too.", "Energies are from the Fermi level, and states are counted down to −12 eV, or −17 for In 5s and In 5p. A shell may have gaps between its marks, so its centre is a mean and needn't be a level. Weight in a distant band can pull a mark far out, and the centre too.", "Densities of states are of both spins, and are converged to about 5%, except beside narrow peaks and in dips. Those at the Fermi level are averaged over about 0.1 eV, so beside a steep edge they take in its tail.", "The rest of the states lies in shells that aren't named, such as most elements' outer s, or in no orbital, as between the atoms. Most metals' empty p shells aren't projected on, so their neighbours' counts and shares take in part of that weight.", "The empty d shell of Sr is projected on for the shares, and not for the counts.", "The d shell of Sr is wide enough to take in part of the neighbours' states, so its weight at the Fermi level can be too high.", "These states are calculated without spin–orbit coupling, which would split In 5p and Ir 5d."], "structure": {"cell": {"a": 12.473, "c": 9.193}, "sites": [["Sr", "3a", 0, 0, 0], ["Ir", "18h", 0.139, 0.861, 0.594], ["In", "18g", 0.3787, 0, 0.5], ["In", "18h", 0.0887, 0.9113, 0.3266]], "relaxed_in": "r²SCAN", "starting_structure": "a calculated one from the Alexandria database"}, "values": {"filled_shells": {"Ir 5d": {"electrons_per_atom": 8.2, "centre_eV": -2.23, "lower_mark_eV": -4.2, "upper_mark_eV": -0.9}, "In 5s": {"electrons_per_atom": 1.1, "centre_eV": -5.84, "lower_mark_eV": -8.8, "upper_mark_eV": -2.2}, "In 5p": {"electrons_per_atom": 2.0, "centre_eV": -3.48, "lower_mark_eV": -7.5, "upper_mark_eV": -0.6}}, "states_at_the_fermi_level_per_eV_per_atom": 0.35, "mean_states_per_eV_per_atom_in_ranges_from_the_fermi_level": {"−1.5 to 0 eV": 0.65, "−0.3 to 0 eV": 0.42, "0 to 0.3 eV": 0.29, "0 to 1.5 eV": 0.3}, "shares_at_the_fermi_level_percent": {"In 5p": 47, "Ir 5d": 33, "In 5s": 8, "Sr 4d": 4, "the rest": 8}, "states_at_the_fermi_level_per_eV_per_atom_of_its_element": {"Sr 4d": 0.26, "Ir 5d": 0.37, "In 5s": 0.048, "In 5p": 0.26}}, "ground_state": {"method": "r²SCAN", "program": "our DFT code", "energy_above_hull_meV_per_atom": 70, "magnetic_order": "none"}, "notes_on_the_results": {"notes": ["Within 1.5 eV of the Fermi level the density of states, per eV and atom and averaged over about 0.1 eV, is highest (1.24) at the lower end of that range. Within 1.5 eV of the Fermi level it is lowest (0.20) at +1.10 eV."]}, "run_times": {"this_property": ["Our DFT code, r²SCAN single point with density of states, 2 runs (19 atoms, 5×5×5 k-mesh, 10×10×10 k-mesh for the density of states): 1.8 to 2.7 min each on 16 vCPUs (Intel Xeon).", "Of these, the runs added for the analysis of the shells (methods run: r²SCAN) used 28 vCPU-minutes.", "Of these, the runs added for the analysis of the Fermi level (methods run: r²SCAN) used 43 vCPU-minutes.", "A calculation may also rest on runs that weren't added for it."]}}